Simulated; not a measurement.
{"formula": "Ba3V4O13", "space_group": "C2/c", "property": "electronic permittivity and Born charges", "method": {"name": "HSE06 perturbation theory, with the ions held, on the structure from r²SCAN", "program": "dft", "known_error": "In our tests of HSE06 on 19 crystals without moments, the electronic permittivity was typically 2% from the measured one, and at worst 35% too low."}, "notes": ["The indices and the reflectance, at normal incidence, hold well below the gap and above the vibrations, and the polarisability is by Clausius and Mossotti's relation. A single permittivity is a mean over directions, and the single index and the reflectance follow from the mean electronic permittivity. The principal indices are listed lowest first, and the birefringence is their spread.", "Tensors have x along a and y in the plane of a and b, and a Born tensor is that of the atom at its site's listed position, with a row for each direction of the field. An element's sites are numbered in the structure's order.", "The structure's stability wasn't tested in HSE06.", "The remaining notes are on the crystal's structure and ground state.", "In our tests on thirteen oxides of pentavalent V, the gap in r²SCAN was from 13% narrower than the measured one to 30% wider, and more often wider."], "structure": {"cell": {"a": 15.964, "b": 8.874, "c": 10.247, "beta": 111.58}, "sites": [["Ba", "4e", 0, 0.0998, 0.25], ["Ba", "8f", 0.2029, 0.1713, 0.6899], ["V", "8f", 0.0904, 0.1931, -0.0018], ["V", "8f", 0.1108, 0.4767, 0.3647], ["O", "4e", 0, 0.4227, 0.25], ["O", "8f", 0.0198, 0.1584, 0.5459], ["O", "8f", 0.1105, 0.3937, -0.0062], ["O", "8f", 0.1298, 0.0963, 0.8914], ["O", "8f", 0.1438, 0.138, 0.1659], ["O", "8f", 0.1619, 0.3184, 0.4356], ["O", "8f", 0.1669, 0.4516, 0.7729]], "relaxed_in": "r²SCAN", "starting_structure": "a measured one from the Crystallography Open Database"}, "values": {"electronic_permittivity": 3.18, "refractive_index": 1.78, "principal_refractive_indices": [1.757, 1.792, 1.803], "birefringence": 0.047, "reflectance_below_the_gap": 0.079, "electronic_polarisability_Å3_per_formula_unit": 33.9, "electronic_permittivity_tensor": [[3.19, 0, -0.04], [0, 3.25, 0], [-0.04, 0, 3.1]], "born_charges_e": [{"site": "Ba1", "mean": 2.69, "tensor": [[2.24, 0, -0.6], [0, 3.11, 0], [-0.68, 0, 2.72]]}, {"site": "Ba2", "mean": 3.02, "tensor": [[3.54, -0.28, 0.11], [-0.32, 2.79, -0.04], [0.19, 0.47, 2.72]]}, {"site": "V1", "mean": 3.48, "tensor": [[3.17, 0.4, -0.04], [0.08, 3.83, 0.08], [-0.39, -0.54, 3.44]]}, {"site": "V2", "mean": 3.87, "tensor": [[3.84, 0.24, 0.04], [-0.44, 4.11, 0.73], [0.3, 0.49, 3.65]]}, {"site": "O1", "mean": -2.14, "tensor": [[-3.1, 0, -2.05], [0, -1.07, 0], [-1.95, 0, -2.26]]}, {"site": "O2", "mean": -1.65, "tensor": [[-2.78, 0.42, -0.49], [0.32, -1.07, 0.09], [-0.27, 0.01, -1.11]]}, {"site": "O3", "mean": -2.04, "tensor": [[-0.85, -0.95, 0.5], [-0.86, -3.76, 1.48], [0.43, 1.48, -1.52]]}, {"site": "O4", "mean": -1.72, "tensor": [[-1.68, 0.33, 0.83], [0.35, -1.64, -0.76], [0.87, -0.76, -1.85]]}, {"site": "O5", "mean": -1.87, "tensor": [[-1.3, -0.13, -0.24], [0, -1.41, 0.46], [-0.2, 0.64, -2.89]]}, {"site": "O6", "mean": -1.79, "tensor": [[-1.25, 0.47, -0.24], [0.68, -2.64, 1.01], [-0.26, 0.79, -1.48]]}, {"site": "O7", "mean": -1.57, "tensor": [[-2.27, 0.62, 0.85], [0.33, -1.24, -0.27], [0.64, -0.37, -1.2]]}]}, "ground_state": {"method": "r²SCAN", "program": "dft", "energy_above_hull_meV_per_atom": 2, "magnetic_order": "none"}, "run_times": {"this_property": ["HSE06 single point (40 atoms, 6 k-points): 2.6 min on 16 vCPUs (Intel Xeon).", "HSE06 DFPT permittivity and Born charges with their ground state (40 atoms, 6 k-points): 13 min on 16 vCPUs (AMD EPYC).", "Together these used 4.2 vCPU-hours."]}}